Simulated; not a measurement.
{"formula": "FeRh5", "space_group": "Cmmm", "property": "magnetic ground state among collinear orders", "method": {"name": "r²SCAN", "program": "dft", "known_error": "On metals of V to Ni other than oxides and halides in our tests, it told rightly whether a magnet has a net moment or is an antiferromagnet in 82 of 96, made strong magnets' net moments 14% too large on average, and gave moments to 13 of 22 that have no magnetic order. Its competing phases and elements may have used any of our builds. Put on one zero, their energies agreed within 0.13 meV per atom in nine of ten, but about one magnetic run in fifty ended in another state."}, "notes": ["The moments are spins alone, and a site's is that within a sphere whose radius is about 0.4 of its atom's shortest bond.", "r²SCAN puts the magnetic metals Cr, Fe and Co too low in energy beside many of their compounds, so one that has been made can seem unstable, most of all where that element is among its competing phases.", "Plain r²SCAN's moments in the antiferromagnetic metals that we tested were about right where the measured ones are large, but 1 to 2 μB too high where those are about 2 μB or less. Plain r²SCAN also gives moments, small or large, to many metals that have no magnetic order."], "caution": "Some of these results are doubtful; see the notes after them.", "values": {"magnetic_order": "antiferromagnetic", "kind_of_order_is_decided_in_this_method": true, "net_moment_μB_per_formula_unit": 0.0, "site_moments_μB": {"Fe": [3.32, -3.32]}, "list_of_orders": [{"order": "the ground state's order (spins opposed in half of the Fe–Fe pairs at 3.79 Å and none at 5.97 Å)", "energy_meV_per_magnetic_atom": -53}, {"order": "spins opposed in none of the Fe–Fe pairs at 3.79 Å and all at 5.97 Å", "energy_meV_per_magnetic_atom": -44}, {"order": "spins opposed in half of the Fe–Fe pairs at 3.79 Å and half at 5.97 Å", "energy_meV_per_magnetic_atom": -28}, {"order": "parallel spins", "energy_meV_per_magnetic_atom": 0}, {"order": "spins opposed in all of the Fe–Fe pairs at 3.79 Å and half at 5.97 Å", "energy_meV_per_magnetic_atom": 55}]}, "structure": {"cell": {"a": 3.778, "b": 11.361, "c": 3.784}, "sites": [["Fe", "2a", 0, 0, 0], ["Rh", "2c", 0.5, 0, 0.5], ["Rh", "4i", 0, 0.335, 0], ["Rh", "4j", 0, 0.1652, 0.5]], "relaxed_in": "r²SCAN", "starting_structure": "a calculated one from the Open Quantum Materials Database"}, "ground_state": {"method": "r²SCAN", "program": "dft", "energy_above_hull_meV_per_atom": 24}, "notes_on_the_results": {"notes": ["By their coarse meshes of k-points, the list's energies can be several meV off.", "Spins are opposed in half of the Fe–Fe pairs at 3.78 Å and in all at 5.35 Å. The spins form alternating (001) layers, 3.8 Å apart.", "This is the lowest state found from seven collinear starts. The list's distances and energies, per Fe, are from rougher runs with fewer k-points, on the structure relaxed from parallel spins. With the two compared states relaxed and with the full k-points, this state lies 53 meV per Fe below parallel spins. The list leaves out further states, from +1.1 up."]}}